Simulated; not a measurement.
{"formula": "Ca4Mn2Al2O11", "space_group": "Fmmm", "property": "Bader charges", "method": {"name": "r²SCAN+U (U = 1.7 eV on Mn), with Bader's analysis of the density", "program": "our DFT code", "known_error": "In our tests on over 100 crystals, our DFT code's and VASP's mean charges of an element differed by 0.01 e in the median, and by about 0.3 e at most, in perchlorates, where our DFT code's match a calculation with all the electrons."}, "notes": ["Sites are numbered by element in the order of the structure's list, and are given only where an element's atoms differ by 0.05 e or more.", "A Bader charge is not an oxidation state: in a salt it's usually smaller, and in an alloy it also counts how the atoms share the space.", "Our own script averages the atoms' charges, and gives any maximum of the density on a bond between two like atoms of a non-metal or metalloid to those atoms.", "The remaining notes are on the crystal's structure and ground state.", "In our tests on oxides, the gap in r²SCAN with a U missed measured ones by 0.5 eV on average, and was about as often too wide as too narrow.", "r²SCAN+U can choose the wrong magnetic order, or give one to a crystal that really has none."], "structure": {"cell": {"a": 7.451, "b": 7.592, "c": 29.24}, "sites": [["Ca", "16m", 0, 0.2216, 0.0711], ["Ca", "16m", 0, 0.2484, 0.1933], ["Mn", "16n", 0.2424, 0, 0.3754], ["Al", "8d", 0.25, 0, 0.25], ["Al", "8g", 0.3243, 0, 0], ["O", "8f", 0.25, 0.25, 0.25], ["O", "8h", 0, 0.3353, 0], ["O", "8i", 0, 0, 0.1315], ["O", "8i", 0, 0, 0.2411], ["O", "8i", 0, 0, 0.3927], ["O", "16j", 0.25, 0.25, 0.1215], ["O", "16n", 0.2013, 0, 0.3157], ["O", "16n", 0.2115, 0, 0.0524]], "relaxed_in": "r²SCAN+U (U = 1.7 eV on Mn)", "starting_structure": "a calculated one from the Alexandria database"}, "values": {"mean_charges_e": {"Ca": 1.59, "Mn": 2.0, "Al": 2.57, "O": -1.41}, "charges_of_unlike_sites_e": {"Al1": 2.59, "Al2": 2.54, "O1": -1.62, "O2": -1.67, "O3": -1.27, "O4": -1.61, "O5": -1.17, "O6": -1.25, "O7": -1.28, "O8": -1.54}, "mean_basin_volumes_Å3": {"Ca": 11.1, "Mn": 6.7, "Al": 3.4, "O": 12.9}}, "ground_state": {"method": "r²SCAN+U", "program": "our DFT code", "energy_above_hull_meV_per_atom": 43, "magnetic_order": "antiferromagnetic"}, "run_times": {"this_property": ["Our DFT code, r²SCAN+U single point with Bader charges (76 atoms, 160 k-points, spin-polarised): 7.2 min on 16 vCPUs (AMD EPYC)."]}}